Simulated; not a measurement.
{"material": "amorphous SiO₂/largely crystalline HfO₂ with an oxide layer of 75% Ag and 25% Mo", "family": "dipole layers between amorphous silica and largely crystalline hafnia", "design": {"dopant": "Mo", "codopant": "Ag", "share": 75}, "added_cations_1e14_per_cm2": {"Ag": 5.44, "Mo": 1.81}, "method": "Learned potentials made this structure. NEP89 quenched the two films, and PET-MAD relaxed them, and then, with every mass set to 25 u, melted the middle of the stack at 5000 K, held it at 3200 K for 4.5 ps, cooled it to 1400 K in 9 ps and then to 100 K, and relaxed it. r²SCAN at 500 eV (PAW, Γ point, dipole correction) then relaxed it for up to 12 steps, towards 0.12 eV/Å. Atoms tagged 0 stayed where the potentials put them, and those tagged 2 moved as one body. The undoped stacks' and crystalline oxides' values were calculated beforehand in the DFT code, with the same PAW files. A threshold shift is the vacuum step of a blank, which is the same stack with a layer of HfO₂, less this stack's.", "check_against_measurements": "This method missed its check: for six elements, differences between mean shifts were 0.32 V off, where 0.25 was allowed and predicting no change gives 0.44. That supports a large change's direction, and not its size. The other quantities are unchecked. No measured shift was compared for Ag. No measured shift was compared for Mo.", "limits": "There is no silicon channel, gate metal or fixed charge, and the layer was put at the interface by hand. The potentials have no explicit long-range electrostatics. PET-MAD's energies favour large dipoles more than r²SCAN's do, so it probably exaggerates differences between layers. The slab's free faces can set its gap. The melt's height is fixed by an assumed volume for each oxide, which the added thickness mostly repeats.", "note": "This is one small glass. Its step scatters from glass to glass by 0.6 to 1.2 V, depending on the layer, so only the mean of many is a prediction. A state's shares are as the DFT code divides it among the atoms, and another division would give other shares.", "zero_of_the_shifts": "The blank only adds HfO₂ to HfO₂, which should shift nothing, yet its vacuum step lies 0.26 ± 0.05 V from that of the stack with no layer, for an unknown cause. So the zero of these shifts is unsure by about that much, and those from the blank were mostly more negative than the measured ones.", "threshold_shift_of_all_cells_V": {"mean": -0.892, "standard_error": 0.084, "cells": 124, "mean_from_the_stack_with_no_layer": -0.617}, "r2SCAN": {"vacuum_step_hafnia_less_silica_eV": 0.772, "slab_gap_eV": 1.91, "highest_filled_state_shares": {"Si": 0.0, "O": 0.54, "Hf": 0.04, "Ag": 0.42, "Mo": 0.0}, "lowest_empty_state_shares": {"Si": 0.02, "O": 0.39, "Hf": 0.03, "Ag": 0.3, "Mo": 0.26}, "threshold_shift_V": -2.373, "largest_force_left_eV_per_angstrom": 0.099, "dopants": {"Ag": {"effective_coordination_number": 3.14, "oxygen_bond_angstrom": 2.284, "share_of_its_oxygens_on_Si": 0.29, "share_of_its_oxygens_on_Hf": 0.76}, "Mo": {"effective_coordination_number": 3.98, "oxygen_bond_angstrom": 1.784, "share_of_its_oxygens_on_Si": 0.0, "share_of_its_oxygens_on_Hf": 0.75}}, "Si_O_Si_bridges": 45, "oxygens_on_one_Si": 6, "O_O_bonds": 0}, "structure_from_the_learned_potentials": {"cell_angstrom": [10.5, 10.5, 29.0], "elements": "Si Si Si Si O Si O O O O O O O O Si O Si O O O O Si Si O Si O Si Si O Si O Si O O Si O O Si Si O Si O O O Si O Si O O O O O O O O Si O O O Si O O O O O O Si O O O Si O O O O Hf Hf Hf O O Hf O Hf O Hf O O Hf O O Hf Hf O O Hf Hf O O Hf Hf O O O O Hf O O Hf O Hf O O Hf O O O O O O O Hf O O O O Hf Hf O O O O O Hf Hf O O O O O O O O Hf Hf Ag O O Ag O O O Ag O Mo Ag Ag O O Mo Ag O", "tags": "10110101010010101001100110010000001010010001110011011111001011010101111012222222211112211112212111111122111221212121221211121121221112221212222211111111111111111", "positions_angstrom": [[4.9, 10.496, 11.873], [0.029, 0.477, 6.228], [3.775, 2.89, 11.976], [1.317, 0.81, 9.8], [0.359, 4.674, 5.588], [8.972, 1.595, 10.386], [9.82, 3.483, 7.61], [8.353, 0.646, 14.292], [0.684, 6.24, 7.798], [7.424, 5.953, 13.297], [0.181, 1.954, 5.576], [3.672, 9.9, 7.88], [10.485, 7.101, 10.306], [10.15, 7.222, 5.599], [4.384, 4.133, 9.426], [7.643, 7.976, 5.677], [10.373, 5.948, 9.159], [6.54, 6.491, 7.475], [8.519, 3.264, 5.308], [4.932, 10.35, 10.241], [3.894, 9.308, 12.39], [5.299, 6.483, 8.487], [2.772, 0.63, 7.278], [2.212, 3.16, 11.525], [7.408, 1.144, 13.099], [7.267, 3.893, 7.53], [9.726, 9.904, 8.748], [1.777, 4.556, 10.806], [4.418, 3.445, 7.979], [9.18, 8.419, 6.104], [9.658, 9.838, 5.428], [4.358, 3.107, 6.409], [4.987, 6.878, 5.397], [2.139, 1.494, 8.506], [0.548, 7.018, 11.844], [1.559, 10.446, 6.436], [2.991, 8.549, 10.07], [0.732, 6.16, 6.168], [6.57, 6.749, 5.887], [5.271, 8.004, 9.062], [3.713, 6.039, 6.059], [9.44, 8.628, 7.723], [3.912, 6.239, 7.663], [4.719, 3.127, 10.655], [4.234, 9.219, 9.255], [8.558, 7.516, 15.095], [8.556, 4.02, 8.485], [9.779, 0.637, 7.672], [4.167, 1.366, 12.419], [9.902, 6.872, 12.941], [2.232, 6.563, 5.666], [0.096, 1.749, 10.295], [5.506, 5.312, 9.571], [8.368, 1.609, 11.867], [8.337, 2.958, 9.714], [8.829, 6.261, 14.053], [7.074, 5.351, 5.237], [8.817, 5.601, 8.808], [6.372, 10.422, 12.551], [9.993, 3.36, 5.999], [0.434, 4.595, 9.918], [1.36, 8.39, 12.163], [3.708, 4.437, 5.711], [0.697, 9.841, 9.374], [3.584, 1.677, 6.32], [1.575, 5.727, 11.939], [7.146, 3.866, 5.905], [2.983, 4.86, 9.781], [2.168, 0.302, 11.096], [8.663, 0.062, 9.811], [2.53, 9.238, 11.464], [5.812, 2.971, 5.675], [5.477, 0.502, 18.163], [0.743, 6.709, 23.71], [7.746, 6.709, 23.703], [4.246, 0.09, 22.233], [5.995, 2.755, 23.333], [7.746, 0.092, 22.234], [5.995, 4.225, 21.94], [9.498, 6.754, 21.748], [9.495, 2.754, 23.34], [6.093, 1.253, 15.881], [5.105, 9.938, 16.398], [2.439, 5.867, 17.801], [4.67, 2.13, 14.678], [5.997, 6.753, 21.748], [9.496, 4.226, 21.949], [5.559, 2.646, 17.777], [5.064, 6.047, 17.501], [4.133, 5.419, 20.133], [9.667, 9.681, 19.21], [7.746, 5.34, 22.23], [7.742, 3.902, 23.76], [2.341, 2.535, 15.092], [0.746, 5.342, 22.236], [7.35, 7.59, 16.819], [6.437, 2.367, 13.495], [7.481, 5.587, 16.621], [8.928, 4.248, 16.622], [2.409, 1.309, 19.539], [7.212, 9.639, 16.591], [1.326, 2.905, 19.49], [2.492, 1.506, 21.751], [2.494, 9.478, 21.949], [8.203, 0.887, 16.291], [0.782, 0.147, 20.037], [3.79, 2.782, 18.864], [0.744, 0.092, 22.236], [5.997, 1.502, 21.75], [5.961, 5.894, 19.462], [2.492, 6.757, 21.752], [9.632, 0.056, 17.452], [4.246, 5.341, 22.232], [3.933, 0.309, 15.101], [4.247, 6.707, 23.706], [6.244, 4.077, 18.84], [9.494, 9.477, 21.944], [4.246, 3.9, 23.759], [4.046, 10.393, 20.159], [5.996, 9.475, 21.944], [5.907, 9.741, 19.651], [0.954, 0.097, 14.926], [7.85, 5.753, 20.11], [0.745, 1.46, 23.711], [3.215, 6.501, 15.207], [9.694, 6.418, 19.482], [2.495, 2.754, 23.336], [2.019, 0.928, 17.484], [7.744, 9.151, 23.761], [0.742, 9.152, 23.761], [0.31, 8.085, 19.484], [0.871, 5.465, 20.164], [2.44, 4.498, 19.387], [2.494, 8.005, 23.337], [4.246, 9.149, 23.76], [0.746, 3.902, 23.763], [7.754, 2.642, 17.181], [7.746, 1.46, 23.71], [9.941, 5.143, 17.946], [4.245, 1.458, 23.705], [2.496, 4.227, 21.947], [9.495, 1.506, 21.754], [5.996, 8.003, 23.333], [9.494, 8.004, 23.334], [6.804, 4.219, 12.035], [10.149, 2.37, 16.088], [3.476, 8.624, 17.351], [10.009, 9.077, 14.891], [6.033, 7.969, 18.816], [7.807, 10.225, 20.023], [4.757, 3.462, 16.147], [1.97, 4.736, 14.459], [9.527, 4.992, 14.789], [3.629, 6.884, 16.866], [5.991, 7.731, 13.65], [2.534, 8.183, 19.818], [8.672, 7.873, 18.284], [5.452, 7.99, 15.828], [1.227, 1.452, 15.964], [5.763, 5.125, 14.873], [4.087, 3.73, 13.289]]}, "structure_after_r2SCAN": {"cell_angstrom": [10.5, 10.5, 29.0], "elements": "Si Si Si Si O Si O O O O O O O O Si O Si O O O O Si Si O Si O Si Si O Si O Si O O Si O O Si Si O Si O O O Si O Si O O O O O O O O Si O O O Si O O O O O O Si O O O Si O O O O Hf Hf Hf O O Hf O Hf O Hf O O Hf O O Hf Hf O O Hf Hf O O Hf Hf O O O O Hf O O Hf O Hf O O Hf O O O O O O O Hf O O O O Hf Hf O O O O O Hf Hf O O O O O O O O Hf Hf Ag O O Ag O O O Ag O Mo Ag Ag O O Mo Ag O", "tags": "10110101010010101001100110010000001010010001110011011111001011010101111012222222211112211112212111111122111221212121221211121121221112221212222211111111111111111", "positions_angstrom": [[4.942, 10.53, 11.884], [0.029, 0.477, 6.228], [3.794, 2.89, 11.937], [1.325, 0.806, 9.798], [0.359, 4.674, 5.588], [8.986, 1.593, 10.365], [9.82, 3.483, 7.61], [8.415, 0.793, 14.306], [0.684, 6.24, 7.798], [7.351, 6.461, 13.283], [0.181, 1.954, 5.576], [3.672, 9.9, 7.88], [10.474, 7.118, 10.308], [10.15, 7.222, 5.599], [4.387, 4.128, 9.43], [7.643, 7.976, 5.677], [10.375, 5.951, 9.174], [6.54, 6.491, 7.475], [8.519, 3.264, 5.308], [4.965, 10.345, 10.248], [3.935, 9.325, 12.394], [5.299, 6.483, 8.487], [2.772, 0.63, 7.278], [2.218, 3.178, 11.542], [7.468, 1.177, 13.077], [7.267, 3.893, 7.53], [9.726, 9.904, 8.748], [1.789, 4.574, 10.824], [4.418, 3.445, 7.979], [9.18, 8.419, 6.104], [9.658, 9.838, 5.428], [4.358, 3.107, 6.409], [4.987, 6.878, 5.397], [2.139, 1.494, 8.506], [0.565, 7.049, 11.847], [1.559, 10.446, 6.436], [3.024, 8.548, 10.079], [0.732, 6.16, 6.168], [6.57, 6.749, 5.887], [5.288, 8.014, 9.036], [3.713, 6.039, 6.059], [9.44, 8.628, 7.723], [3.912, 6.239, 7.663], [4.684, 3.052, 10.583], [4.257, 9.228, 9.259], [8.682, 7.786, 15.158], [8.556, 4.02, 8.485], [9.779, 0.637, 7.672], [4.174, 1.376, 12.411], [9.934, 6.931, 12.957], [2.232, 6.563, 5.666], [0.109, 1.744, 10.281], [5.495, 5.316, 9.565], [8.437, 1.596, 11.855], [8.351, 2.929, 9.674], [8.771, 6.567, 14.067], [7.074, 5.351, 5.237], [8.817, 5.601, 8.808], [6.415, 10.47, 12.554], [9.993, 3.36, 5.999], [0.44, 4.606, 9.931], [1.389, 8.418, 12.156], [3.708, 4.437, 5.711], [0.705, 9.842, 9.354], [3.584, 1.677, 6.32], [1.605, 5.78, 11.91], [7.146, 3.866, 5.905], [2.985, 4.857, 9.777], [2.198, 0.305, 11.074], [8.663, 0.054, 9.797], [2.567, 9.251, 11.466], [5.812, 2.971, 5.675], [5.7, 0.801, 18.206], [0.969, 7.119, 23.713], [7.973, 7.119, 23.706], [4.472, 0.5, 22.235], [6.221, 3.164, 23.336], [7.972, 0.502, 22.237], [6.222, 4.635, 21.943], [9.724, 7.164, 21.75], [9.721, 3.164, 23.342], [6.217, 1.539, 15.887], [5.277, 10.202, 16.471], [2.487, 6.292, 17.84], [4.747, 2.292, 14.689], [6.223, 7.163, 21.75], [9.722, 4.635, 21.952], [5.684, 2.884, 17.8], [5.053, 6.259, 17.516], [4.384, 5.77, 20.117], [9.886, 10.075, 19.246], [7.972, 5.75, 22.233], [7.968, 4.312, 23.763], [2.486, 2.742, 15.104], [0.972, 5.752, 22.238], [7.574, 8.0, 16.938], [6.461, 2.398, 13.396], [7.57, 5.98, 17.109], [9.011, 4.595, 16.764], [2.608, 1.69, 19.59], [7.396, 9.997, 16.657], [1.534, 3.295, 19.579], [2.718, 1.915, 21.753], [2.721, 9.888, 21.952], [8.366, 1.218, 16.287], [0.988, 0.552, 20.04], [3.95, 3.125, 18.835], [0.97, 0.502, 22.239], [6.224, 1.912, 21.753], [6.225, 6.107, 19.357], [2.718, 7.166, 21.755], [9.831, 0.447, 17.446], [4.472, 5.751, 22.234], [4.086, 0.47, 15.12], [4.473, 7.117, 23.708], [6.42, 4.239, 18.922], [9.721, 9.886, 21.947], [4.472, 4.31, 23.761], [4.277, 10.775, 20.164], [6.222, 9.884, 21.946], [6.121, 10.017, 19.702], [1.051, 0.361, 15.018], [8.08, 6.107, 20.09], [0.971, 1.87, 23.714], [3.259, 7.046, 15.256], [9.926, 6.812, 19.504], [2.722, 3.164, 23.339], [2.153, 1.31, 17.514], [7.97, 9.561, 23.763], [0.968, 9.562, 23.764], [0.543, 8.493, 19.53], [1.088, 5.869, 20.17], [2.645, 4.883, 19.447], [2.72, 8.414, 23.34], [4.472, 9.559, 23.762], [0.972, 4.312, 23.766], [7.858, 2.96, 17.164], [7.972, 1.869, 23.712], [10.16, 5.517, 17.948], [4.471, 1.868, 23.708], [2.722, 4.637, 21.95], [9.721, 1.915, 21.756], [6.222, 8.413, 23.336], [9.721, 8.413, 23.336], [6.866, 4.436, 12.986], [10.267, 2.742, 16.089], [3.689, 9.006, 17.49], [10.201, 9.274, 15.1], [6.266, 8.272, 18.763], [7.999, 10.572, 20.02], [4.838, 3.679, 16.132], [2.821, 4.986, 14.755], [9.182, 5.21, 14.852], [3.712, 7.272, 16.95], [5.504, 7.758, 13.736], [2.798, 8.582, 19.861], [8.932, 8.309, 18.33], [5.64, 8.268, 15.94], [1.308, 1.753, 16.015], [6.017, 5.439, 15.403], [4.188, 3.784, 13.19]]}, "run_times": ["melt and quench of 2 cells with the learned potential PET-MAD, 64 runs (161 atoms): 1,907 to 6,423 s each on 4 vCPUs (AMD EPYC, Intel Xeon).", "r²SCAN relaxation, 124 runs (161 atoms): 119 to 1,151 s each on 16 vCPUs (AMD EPYC, Intel Xeon).", "HSE06 single point, 4 runs (161 atoms): 482 to 932 s each on 16 vCPUs (AMD EPYC, Intel Xeon)."]}